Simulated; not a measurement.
{"formula": "Cd4SeS3", "space_group": "R3m", "property": "self-trapping of a carrier as a small polaron", "of": {"carrier": "hole"}, "method": {"name": "r²SCAN+rVV10 supercell at one k-point, searched from several distortions in PBEsol, with the carrier's self-interaction avoided by taking its energy from an orbital of the distorted, neutral cell and its forces from a run with a twentieth of it", "program": "VASP 6.6.1, with our DFT code for the permittivities", "known_error": "In 34 cases in oxides and halides, of which only three were free holes, it agreed with measurement on whether a carrier traps itself."}, "notes": ["Only a few of the crystal's bonds and sites were distorted, so a trap elsewhere isn't ruled out.", "The remaining notes are on the crystal's structure and ground state.", "The gap in r²SCAN+rVV10 is typically 20 to 30% too narrow, by our tests."], "caution": "The crystal's structure or ground state is in some doubt; see the notes after the results.", "values": {"trapping_energy_eV": 0.0}, "structure": {"cell": {"a": 4.179, "c": 40.993}, "sites": [["Cd", "3a", 0, 0, 0], ["Cd", "3a", 0, 0, 0.2447], ["Cd", "3a", 0, 0, 0.4964], ["Cd", "3a", 0, 0, 0.7481], ["Se", "3a", 0, 0, 0.3091], ["S", "3a", 0, 0, 0.0617], ["S", "3a", 0, 0, 0.5582], ["S", "3a", 0, 0, 0.8099]], "relaxed_in": "r²SCAN+rVV10", "starting_structure": "a calculated one from the Alexandria database"}, "ground_state": {"method": "r²SCAN+rVV10", "program": "our DFT code", "energy_above_hull_meV_per_atom": 7, "magnetic_order": "none"}, "notes_on_the_results": {"notes": ["The supercell has 56 atoms, and its images lie 11.1 Å apart. In that cell, at one mean-value k-point, away from Γ, VASP relaxed five starting distortions with PBEsol, in which none bound the hole, and then the likeliest of them with r²SCAN+rVV10. In r²SCAN+rVV10, at that k-point, the undistorted cell's highest filled orbital is 69% on Se, 20% on Cd and 11% on S, counting only what lies within spheres about the atoms.", "No self-trapped hole was found. From the likeliest starting structure it spread too far to count as localised in both functionals, even when the forces that it exerts on the atoms were artificially increased. So the trapping energy is given as 0. A large polaron, wider than the cell, isn't ruled out.", "A starting distortion around a single atom was calculated for Se, S and Cd. A lower state may have been missed, since the starting structures covered two of the three sites of S and one of the four sites of Cd. The valence-band top is mixed with Cd's 4d levels, which r²SCAN+rVV10 puts too high. That favours a free hole, so a hole that would trap itself may have been missed.", "The remaining notes are on the crystal's structure and ground state.", "Another structure of this formula, one from Alexandria in space group Pmn2_1, lies 5 meV per atom below the crystal."]}, "run_times": {"this_property": ["Our DFT code, r²SCAN single point, 2 runs (8 atoms): 6 s (64 k-points) and 13 s (196 k-points) on 4 vCPUs (AMD EPYC).", "Our DFT code, r²SCAN single point with band energies, 2 runs (8 atoms, 64 k-points): 8 s (bands at 7 k-points) and 15 s (bands at 41 k-points) on 4 vCPUs (AMD EPYC).", "Our DFT code, r²SCAN DFPT Γ-point phonons, permittivity and Born charges with their ground state (8 atoms, 128 k-points, 432-point k-mesh for the density and further k-points of its own for the field's response): 83 s on 16 vCPUs (AMD EPYC).", "pydefect, finite-size charge corrections, 2 runs: 2 to 3 s each on 4 vCPUs (AMD EPYC)."]}}